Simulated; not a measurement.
{"formula": "Ag2V3TeS6", "space_group": "Amm2", "property": "plasma frequency and Fermi velocity", "method": {"name": "r²SCAN", "program": "The DFT code and BoltzTraP2 26.3.1", "known_error": "In our tests on 28 metals, its plasma frequencies missed the measured ones by 13% in the median and were mostly too high, most of all in the magnets Fe and FeSn, at 1.7 and 2.6 times the measured."}, "notes": ["BoltzTraP2 interpolated the bands from 236 irreducible k-points. The sums over the Fermi surface are at 300 K, without spin–orbit coupling. The plasma frequency is Drude's, unscreened. All electrons are taken to have one mean free path λ, which isn't calculated. Correlations that make electrons heavier are left out.", "These are the figures of the magnetic order that is given, and can change much with that order.", "The remaining notes are on the crystal's structure and ground state.", "Without a U, r²SCAN can turn an insulating sulfide or selenide with moments into a metal, as r²SCAN did GaV₄S₈ in our tests, though most such metals had no gap in HSE06 either."], "caution": "The crystal's structure or ground state is in some doubt; see the notes after the results.", "values": {"plasma_frequency_eV": 1.44, "rms_fermi_velocity_1e5_m_per_s": 1.98, "resistivity_times_mean_free_path_1e-16_ohm_m2": 50.2, "lowest_plasma_frequency_eV": 0.76, "highest_plasma_frequency_eV": 1.73, "resistivity_times_mean_free_path_along_best_axis_1e-16_ohm_m2": 34.9, "resistivity_times_mean_free_path_along_worst_axis_1e-16_ohm_m2": 138}, "structure": {"cell": {"a": 8.027, "b": 9.622, "c": 5.583}, "sites": [["Ag", "4d", 0, 0.1693, 0], ["V", "2b", 0.5, 0, 0.1785], ["V", "4e", 0.5, 0.1698, 0.6939], ["Te", "2a", 0, 0, 0.5242], ["S", "4c", 0.3281, 0, 0.5224], ["S", "8f", 0.3174, 0.1676, 0.0219]], "relaxed_in": "r²SCAN", "starting_structure": "a measured one from the Crystallography Open Database"}, "ground_state": {"method": "r²SCAN", "program": "dft", "energy_above_hull_meV_per_atom": 0, "magnetic_order": "antiferromagnetic"}, "notes_on_the_results": {"notes": ["The plasma frequency is 1.73 eV along a, 1.62 along c and 0.76 along b, with a root mean square of 1.44.", "The resistivity times λ is 34.9 × 10⁻¹⁶ Ω m² along c, 41.9 along a and 138 along b, with a harmonic mean of 50.2.", "The remaining notes are on the crystal's structure and ground state.", "The crystal's relaxation began in space group P-62m with 12 atoms in the primitive cell, and didn't keep that symmetry.", "DFT often gives a metal weak moments that the real one lacks, so this one's may not be real.", "The ground state's Fermi level lies about 0.3 eV below a gap of about 0.6 eV, with 2 holes between them for every 24 atoms."]}, "run_times": {"this_property": ["r²SCAN single point with band energies, 5 runs (24 atoms, 300 k-points, spin-polarised): from 4.5 min (bands at 40 k-points) to 11 min (bands at 320 k-points) on 16 vCPUs (AMD EPYC), summing to 35 min.", "BoltzTraP2, band interpolation and Boltzmann transport, 3 runs (24 atoms, 12 bands): from 2 s (40 irreducible k-points) to 3 s (236 irreducible k-points) on 4 vCPUs (AMD EPYC), summing to 7 s.", "Together these used 9.4 vCPU-hours."]}}